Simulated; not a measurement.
{"formula": "ZnS", "space_group": "P3m1", "property": "spin–orbit splittings at the band edges", "method": {"name": "r²SCAN with spin–orbit coupling", "program": "dft", "known_error": "In our tests on 11 semiconductors with no atom heavier than tellurium, r²SCAN's split-off energies were typically 5% under the measured ones (in Carrier and Wei, arXiv:cond-mat/0403409), while its gaps are usually too narrow, and its spin splittings have had only one test against measurement (Sakano et al., arXiv:1205.3005)."}, "notes": ["The bands, and so the gap, were made self-consistent with spin–orbit coupling, with no atom moved.", "The remaining notes are on the crystal's structure and ground state.", "The gap in r²SCAN is typically 20 to 30% too narrow, by our tests."], "structure": {"cell": {"a": 3.81, "c": 74.709}, "sites": [["Zn", "1a", 0, 0, 0], ["Zn", "1a", 0, 0, 0.0834], ["Zn", "1a", 0, 0, 0.1668], ["Zn", "1a", 0, 0, 0.2502], ["Zn", "1a", 0, 0, 0.3752], ["Zn", "1a", 0, 0, 0.5002], ["Zn", "1a", 0, 0, 0.6252], ["Zn", "1a", 0, 0, 0.7501], ["Zn", "1a", 0, 0, 0.8751], ["Zn", "1b", "1/3", "2/3", 0.0417], ["Zn", "1b", "1/3", "2/3", 0.2085], ["Zn", "1b", "1/3", "2/3", 0.3335], ["Zn", "1b", "1/3", "2/3", 0.4169], ["Zn", "1b", "1/3", "2/3", 0.5419], ["Zn", "1b", "1/3", "2/3", 0.6668], ["Zn", "1b", "1/3", "2/3", 0.7918], ["Zn", "1b", "1/3", "2/3", 0.9167], ["Zn", "1c", "2/3", "1/3", 0.1251], ["Zn", "1c", "2/3", "1/3", 0.2919], ["Zn", "1c", "2/3", "1/3", 0.4586], ["Zn", "1c", "2/3", "1/3", 0.5835], ["Zn", "1c", "2/3", "1/3", 0.7085], ["Zn", "1c", "2/3", "1/3", 0.8334], ["Zn", "1c", "2/3", "1/3", 0.9584], ["S", "1a", 0, 0, 0.0522], ["S", "1a", 0, 0, 0.1356], ["S", "1a", 0, 0, 0.219], ["S", "1a", 0, 0, 0.3439], ["S", "1a", 0, 0, 0.469], ["S", "1a", 0, 0, 0.5939], ["S", "1a", 0, 0, 0.7189], ["S", "1a", 0, 0, 0.8438], ["S", "1a", 0, 0, 0.9688], ["S", "1b", "1/3", "2/3", 0.0104], ["S", "1b", "1/3", "2/3", 0.1772], ["S", "1b", "1/3", "2/3", 0.3023], ["S", "1b", "1/3", "2/3", 0.3857], ["S", "1b", "1/3", "2/3", 0.5106], ["S", "1b", "1/3", "2/3", 0.6356], ["S", "1b", "1/3", "2/3", 0.7605], ["S", "1b", "1/3", "2/3", 0.8855], ["S", "1c", "2/3", "1/3", 0.0938], ["S", "1c", "2/3", "1/3", 0.2606], ["S", "1c", "2/3", "1/3", 0.4273], ["S", "1c", "2/3", "1/3", 0.5523], ["S", "1c", "2/3", "1/3", 0.6772], ["S", "1c", "2/3", "1/3", 0.8022], ["S", "1c", "2/3", "1/3", 0.9271]], "relaxed_in": "r²SCAN", "starting_structure": "a calculated one from the Materials Project"}, "values": {"r²SCAN_gap_without_the_coupling_eV": 2.71, "r²SCAN_gap_with_the_coupling_eV": 2.69, "valence_top_at": "Γ", "conduction_bottom_at": "Γ", "valence_spin_splitting_meV": 0, "valence_spin_splitting_coefficient_α_eV_Å": "under 0.05", "conduction_spin_splitting_meV": 0, "conduction_spin_splitting_coefficient_α_eV_Å": "under 0.05"}, "measured": ["Measured on ZnS (zincblende, F-43m): band gap 3.8 eV (direct).", "Measured on ZnS (phase not stated): band gap 3.8 eV (298 K).", "Measured on ZnS (β, F-43m): band gap 3.54 eV (300 K)."], "ground_state": {"method": "r²SCAN", "program": "dft", "energy_above_hull_meV_per_atom": 0, "magnetic_order": "none"}, "notes_on_the_results": {"notes": ["Without the coupling, the conduction edge at Γ has three levels within 141 meV. With it, the second pair of levels there lies 129 meV higher than the first, and the third 141 meV higher. The closest fit to one threefold level has a split-off energy of under 1 meV. That doesn't count as a value, since unrelated levels can fit so small an energy by chance.", "Without the coupling, the valence edge isn't a threefold level that lies clear of the other bands, so it gets no split-off energy.", "Spins at the valence edge: the band's two branches lie within 1 meV of each other. Near Γ they have no splitting that is linear in k, or one with a coefficient under 0.05 eV Å. The fit gives about 0.007, which is too small to be resolved here.", "Spins at the conduction edge: the band's two branches lie within 1 meV of each other. Near Γ they have no splitting that is linear in k, or one with a coefficient under 0.05 eV Å."]}, "run_times": {"this_property": ["r²SCAN+SOC single point with band energies (48 atoms, 36 k-points, with a search for the band edges over many further k-points): 5.4 min on 16 vCPUs (Intel Xeon)."]}}